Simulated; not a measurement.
{"subject": "Segregation of S in place of Al to the Σ5 (210)[001] symmetric tilt boundary of RuAl (CsCl type)", "series": ["Guests in place of Al at the Σ5 (210)[001] symmetric tilt boundary of RuAl (CsCl type), in which the guest changes", "S in place of Al at the grain boundaries of RuAl (CsCl type), in which the boundary changes"], "method": "Plane-wave PAW r²SCAN, at a cutoff of 450 eV, with no spin–orbit coupling, zero-point energy or entropy. The periodic cell has 204 sites and one guest for every 1.19 nm² of the boundary, 8.9 Å from its images. Its size is fixed, and its second boundary, whose atoms are held, is 11.6 Å away. The learned potential PET-MAD proposed forms at the boundary from 58 starts. r²SCAN relaxed 7 of those forms, mostly the likeliest to be lowest. The perfect crystal, in a cell of 128 sites, was searched likewise. Throughout, the perfect crystal included, the guest replaces one Al atom. It may prefer another sort of site, which isn't compared here. A guest beside a vacancy wasn't tried, and a large one may lie lower there. Relaxations ran to 0.015 eV/Å, looser than the program's default, on 3 k-points with a Gaussian smearing of 0.25 eV. Each energy is a single point on 20 k-points, at a smearing of 0.15 eV, with a search for lower electronic states, extrapolated to no smearing. In those the program solves a few k-points and interpolates to the rest, which isn't its default, and the search's trials take a coarser mesh. The other cells' meshes are about as dense. The other methods are such single points on r²SCAN's lowest structures, scaled to their own volume of RuAl: PBEsol (360 eV, lengths × 0.9975) and RPBE (360 eV, lengths × 1.0131). Neighbours are an element's atoms up to 1.25 times as far as its nearest. A Bader charge is left out where the program warned that the basins are ill-defined. A segregation energy is a form's energy less that of the guest's lowest form in the perfect crystal, so a negative one means that the boundary binds it. Whether the guest would dissolve or precipitate isn't tested.", "known_errors": "In our tests on 6 cases in conducting compounds, twice the area moved the lowest segregation energy by 0.03 eV on average (3% of the mean size, and at most 0.05 eV), and the change in the work of separation by 0.02 eV on average (2% of the mean size, and at most 0.03 eV). Harder searches on other potentials found a form over 0.05 eV lower, in the bulk or at the boundary, in 1 of 20 random cases, and on the faces in 1 of 20. The wider cells were of NiAl, RuAl and TiN, the searches were in those, ZrN and TaN, and neither had a silicide or an antisite.", "lab_check": "Too few measurements could be compared to pass or fail our segregation energies in conducting compounds. Against the only one, a loosely measured free energy in NiAl, r²SCAN bound the guest too strongly, by 438% of the measured size.", "clean_boundary": {"method": "r²SCAN", "crystal": "CsCl type", "sigma": 5, "disorientation_deg": 36.87, "energy_J_m2": 1.198, "excess_volume_A": 0.22, "work_of_separation_J_m2": 3.83, "roomiest_hole_radius_A": 2.08, "roomiest_hole_radius_in_the_bulk_A": 1.67, "repeat_in_coincidence_cells": 2, "found_by": "A search of 1,671 trials on interatomic potentials, ranked by the learned PET-MAD, varied the grains' slide, the boundary's number of atoms and its repeat, at the crystal's composition. r²SCAN relaxed the lowest candidates, and this is the lowest of those that ended soundly, or the simplest that ties with it."}, "in_the_perfect_crystal": [{"form": "in place of Al", "r²SCAN": {"site_without_the_guest": {"neighbours": "8 Ru at a mean 2.58 Å and 6 Al at a mean 2.98 Å", "Voronoi_volume_A3": 13.3}, "guest_to_neighbours_A": {"Ru": [2.46, 2.46, 2.46, 2.46, 2.47, 2.47, 2.47, 2.47], "Al": [3.1, 3.1, 3.1, 3.1, 3.1, 3.1]}, "guest_Voronoi_volume_A3": 12.2, "largest_move_of_the_host_A": 0.12, "guest_Bader_charge_e": -0.59}}], "at_the_boundary": [{"form": "in place of Al, 0.3 Å from the plane (the tightest site)", "such_places_per_nm2": 2.51, "r²SCAN": {"site_without_the_guest": {"neighbours": "6 Ru at a mean 2.45 Å and 6 Al at a mean 2.90 Å", "Voronoi_volume_A3": 12.8}, "guest_to_neighbours_A": {"Ru": [2.29, 2.29, 2.3, 2.3, 2.31, 2.31], "Al": [2.7, 2.79, 3.05, 3.12, 3.12, 3.32]}, "guest_Voronoi_volume_A3": 11.4, "largest_move_of_the_host_A": 0.19, "segregation_energy_eV": -1.03}}, {"form": "in place of Al, 1.6 Å from the plane", "such_places_per_nm2": 2.51, "r²SCAN": {"site_without_the_guest": {"neighbours": "7 Ru at a mean 2.52 Å and 5 Al at a mean 2.97 Å", "Voronoi_volume_A3": 13.3}, "guest_to_neighbours_A": {"Ru": [2.25, 2.28, 2.28, 2.44, 2.44, 2.59, 2.59], "Al": [2.82, 2.95, 3.08, 3.08]}, "guest_Voronoi_volume_A3": 12.0, "largest_move_of_the_host_A": 0.25, "guest_Bader_charge_e": -0.65, "segregation_energy_eV": -0.82}}, {"form": "in place of Al, 0.2 Å from the plane", "such_places_per_nm2": 2.51, "r²SCAN": {"site_without_the_guest": {"neighbours": "7 Ru at a mean 2.54 Å and 5 Al at a mean 2.95 Å", "Voronoi_volume_A3": 13.2}, "guest_to_neighbours_A": {"Ru": [2.33, 2.33, 2.34, 2.34, 2.35, 2.35], "Al": [2.77, 2.79, 3.12, 3.12, 3.44]}, "guest_Voronoi_volume_A3": 11.9, "largest_move_of_the_host_A": 0.19, "segregation_energy_eV": -0.34}}, {"form": "in place of Al, 1.6 Å from the plane", "such_places_per_nm2": 2.51, "r²SCAN": {"site_without_the_guest": {"neighbours": "6 Ru at a mean 2.54 Å and 6 Al at a mean 2.90 Å", "Voronoi_volume_A3": 13.9}, "guest_to_neighbours_A": {"Ru": [2.28, 2.29, 2.46, 2.46, 2.49, 2.49], "Al": [2.66, 2.89, 2.92, 3.11, 3.11, 3.32]}, "guest_Voronoi_volume_A3": 12.7, "largest_move_of_the_host_A": 0.16, "segregation_energy_eV": -0.28}}, {"form": "in place of Al, 1.0 Å from the plane", "such_places_per_nm2": 2.51, "r²SCAN": {"site_without_the_guest": {"neighbours": "6 Ru at a mean 2.59 Å and 6 Al at a mean 2.86 Å", "Voronoi_volume_A3": 14.3}, "guest_to_neighbours_A": {"Ru": [2.28, 2.28, 2.34, 2.34], "Al": [2.62, 2.74, 2.8, 2.98, 3.08, 3.08]}, "guest_Voronoi_volume_A3": 13.8, "largest_move_of_the_host_A": 0.25, "guest_Bader_charge_e": -0.76, "segregation_energy_eV": -0.05}}, {"form": "in place of Al, 3.6 Å from the plane", "such_places_per_nm2": 2.51, "r²SCAN": {"site_without_the_guest": {"neighbours": "9 Ru at a mean 2.63 Å and 5 Al at a mean 2.98 Å", "Voronoi_volume_A3": 13.1}, "guest_to_neighbours_A": {"Ru": [2.35, 2.35, 2.37, 2.37, 2.49, 2.49, 2.68, 2.68], "Al": [2.84, 3.08, 3.08, 3.13, 3.16]}, "guest_Voronoi_volume_A3": 12.1, "largest_move_of_the_host_A": 0.14, "guest_Bader_charge_e": -0.57, "segregation_energy_eV": 0.13}}, {"form": "in place of Al, 2.4 Å from the plane (the roomiest site)", "such_places_per_nm2": 2.51, "r²SCAN": {"site_without_the_guest": {"neighbours": "9 Ru at a mean 2.70 Å and 5 Al at a mean 3.03 Å", "Voronoi_volume_A3": 14.4}, "guest_off_that_site_A": 0.6, "guest_to_neighbours_A": {"Ru": [2.27, 2.27, 2.45, 2.45, 2.48, 2.48], "Al": [2.89, 2.91, 3.07, 3.14, 3.14]}, "guest_Voronoi_volume_A3": 13.5, "largest_move_of_the_host_A": 0.17, "guest_Bader_charge_e": -0.58, "segregation_energy_eV": 0.56}}], "lowest_form": {"segregation_energy_eV": {"r²SCAN": -1.03, "PBEsol": -1.0, "RPBE": -1.01}, "agreement": "The methods agree on the sign. In r²SCAN, PBEsol and RPBE the boundary binds the guest. They span 0.03 eV, or 3% of the largest."}, "cohesion": {"method": "The cell is parted at the weakest cut that was found for the clean boundary (others may be as weak) by 13 Å of vacuum, with a dipole correction, and relaxed. The change in the work of separation is the guest's energy on the faces less that in its lowest form at the boundary (Rice and Wang's measure), so a positive one strengthens it and a negative one embrittles it. This is ideal brittle parting, with no plasticity, and it matters only as far as the guest gathers there. r²SCAN relaxed 4 of the potential's forms on the faces.", "lab_check": "Too few measurements could be compared to pass or fail our changes to cohesion in conducting compounds. r²SCAN had the right sign for 0 of 2 guests that mechanical tests find to strengthen NiAl's boundaries, or for 2 of 2 with the guest left where the cut finds it. No other compound was checked.", "doubts": ["Some of these results are doubtful; see the notes after them."], "with_the_guest_in_its_lowest_form_on_or_just_under_either_face": {"form": "0.9 Å beyond the outermost plane of a face that ends in Al, with one Al site left empty 2.9 Å away", "r²SCAN": {"site_without_the_guest": {"neighbours": "4 Ru at a mean 2.49 Å and 4 Al at a mean 2.96 Å"}, "guest_off_that_site_A": 2.86, "guest_to_neighbours_A": {"Ru": [2.26, 2.26, 2.28]}, "largest_move_of_the_host_A": 0.11, "guest_Bader_charge_e": -0.49, "change_in_work_function_eV": 0.15, "segregation_energy_eV": -2.34}, "change_in_work_of_separation_eV_per_guest": {"r²SCAN": -1.31, "PBEsol": -1.06, "RPBE": -1.52}, "at_this_coverage": {"r²SCAN": {"J_m2": -0.18, "percent_of_the_clean_work": -4.6}}, "agreement": "The methods agree on the sign. In r²SCAN, PBEsol and RPBE it lowers the work of separation of the boundary. They span 0.46 eV, or 30% of the largest."}, "with_the_guest_left_where_that_cut_finds_it": {"form": "in place of Al, in the outermost plane of a face that ends in Al", "r²SCAN": {"site_without_the_guest": {"neighbours": "4 Ru at a mean 2.49 Å and 4 Al at a mean 2.96 Å"}, "guest_to_neighbours_A": {"Ru": [2.38, 2.38, 2.38, 2.39], "Al": [2.88, 3.08, 3.08, 3.23]}, "largest_move_of_the_host_A": 0.12, "guest_Bader_charge_e": -0.61, "change_in_work_function_eV": 0.07, "segregation_energy_eV": -1.83}, "change_in_work_of_separation_eV_per_guest": {"r²SCAN": -0.8, "PBEsol": -0.64, "RPBE": -0.94}, "at_this_coverage": {"r²SCAN": {"J_m2": -0.11, "percent_of_the_clean_work": -2.8}}, "agreement": "The methods agree on the sign. In r²SCAN, PBEsol and RPBE it lowers the work of this parting, which isn't the easiest. They span 0.30 eV, or 32% of the largest."}, "notes_on_the_results": {"doubts": ["In r²SCAN, on the faces, the cell without the guest is magnetic, which may be an artefact."]}}, "structure": {"about": "The lowest form at the boundary, relaxed in r²SCAN, in Å, from the guest outwards. The boundary is normal to z.", "cell": [[8.949, 0.0, 0.0], [0.0, 13.341, 0.0], [0.0, 0.0, 23.119]], "atoms": "S 0.00 0.00 0.00; Ru -1.43 0.61 -1.68; Ru 1.43 0.61 -1.68; Ru 1.46 -1.76 0.20; Ru -1.46 -1.76 0.20; Ru 1.44 0.92 1.55; Ru -1.44 0.92 1.55; Al 0.00 -1.11 2.46; Al 0.00 -1.53 -2.34; Al 0.00 2.76 -1.32; Al 3.12 0.12 -0.02; Al -3.12 0.11 -0.02; Al 0.00 3.07 1.28; Al 0.00 -3.65 1.26; Al 2.97 -1.10 2.38; Al -2.97 -1.10 2.38; Al 2.94 -1.51 -2.22; Al -2.94 -1.51 -2.22; Al 0.00 1.24 -3.82; Al 0.00 1.62 3.71; Al -2.98 2.67 -1.32; Al 2.98 2.67 -1.32; Ru 0.00 -4.09 -1.12; Al 2.98 3.00 1.28; Al -2.98 3.00 1.28; Ru -1.49 -3.05 3.12; Ru 1.49 -3.05 3.12; Ru 1.50 -0.35 4.36; Ru -1.50 -0.35 4.36; Ru -1.50 -0.80 -4.35; Ru 1.50 -0.80 -4.35; Ru -1.49 3.28 -3.18; Ru 1.49 3.28 -3.18; Ru 1.50 4.61 -0.16; Ru -1.50 4.61 -0.16; Ru 4.47 -1.92 0.18; Ru -1.49 -3.45 -3.11; Ru 1.49 -3.45 -3.11; Al -2.96 -3.68 1.28; Al 2.96 -3.68 1.28; Ru 4.47 0.96 1.78; Ru -4.47 0.61 -1.93; Ru -1.49 3.65 3.10; Ru 1.49 3.65 3.10; Al -2.95 1.26 -3.87; Al 2.95 1.26 -3.87; Al 2.96 1.63 3.76; Al -2.96 1.63 3.76; Ru 2.96 -4.07 -1.11; Ru -2.96 -4.07 -1.11; Al 0.00 -2.33 5.11; Al 0.00 5.22 -2.47; Al 0.00 -2.72 -5.20; Al 0.00 5.61 2.40; Ru 1.49 -5.76 1.63; Ru -1.49 -5.76 1.63; Ru -4.47 -3.04 3.11; Ru 4.47 -0.37 4.37; Al 0.00 -5.08 3.71; Ru -4.47 -0.83 -4.35; Ru -1.48 1.91 -5.82; Ru 1.48 1.91 -5.82; Al -2.98 -2.34 5.10; Al 2.98 -2.34 5.10; Ru 1.48 2.33 5.72; Ru -1.48 2.33 5.73; Al 0.00 0.31 6.35; Al 0.00 -0.11 -6.38; Ru -4.47 3.27 -3.18; Ru 4.47 4.58 -0.16; Ru 4.47 -3.42 -3.09; Al -2.99 5.20 -2.45; Al 2.99 5.20 -2.45; Ru -1.49 -6.04 -1.96; Ru 1.49 -6.04 -1.96; Al 0.00 3.94 -5.21; Ru 4.47 3.66 3.11; Al 2.98 -2.72 -5.20; Al -2.98 -2.72 -5.20; Al 0.00 6.67 -0.11; Al 0.00 -5.41 -3.95; Al 0.00 4.36 5.17; Al -2.99 5.60 2.39; Al 2.99 5.60 2.39; Al -2.98 -5.08 3.71; Al 2.98 -5.08 3.71; Al -2.98 0.31 6.36; Al 2.99 0.31 6.36; Al -2.98 -0.10 -6.39; Al 2.99 -0.10 -6.39; Al -2.98 3.94 -5.21; Al 2.98 3.94 -5.21; Al -2.99 -6.67 -0.11; Al 2.99 -6.67 -0.11; Al -2.99 -5.40 -3.95; Al 2.99 -5.40 -3.95; Ru -1.49 -4.38 5.70; Ru 1.49 -4.38 5.70; Al -2.98 4.35 5.17; Al 2.98 4.35 5.17; Ru 1.49 -1.67 7.09; Ru -1.49 -1.67 7.09; Ru -4.47 -5.75 1.64; Ru 1.50 5.92 -4.47; Ru -1.50 5.92 -4.47; Ru -4.47 1.91 -5.82; Ru 1.49 -2.04 -7.18; Ru -1.49 -2.04 -7.18; Ru 4.47 2.33 5.73; Ru 1.49 -4.71 -5.86; Ru -1.49 -4.71 -5.86; Ru -4.47 -6.02 -1.96; Ru -1.49 6.29 4.37; Ru 1.49 6.29 4.37; Al 0.00 2.62 -7.81; Al 0.00 2.98 7.69; Al 0.00 -3.70 7.62; Ru -4.47 -4.38 5.70; Ru -4.47 -1.67 7.09; Ru -1.49 0.96 8.38; Ru 1.49 0.96 8.38; Ru 1.49 0.58 -8.44; Ru -1.49 0.58 -8.45; Ru -4.47 5.92 -4.47; Ru -1.49 4.61 -7.20; Ru 1.49 4.61 -7.20; Ru -4.47 -2.05 -7.18; Ru 4.47 -4.71 -5.86; Al -2.98 2.61 -7.81; Al 2.98 2.61 -7.81; Al -2.98 2.98 7.69; Al 2.98 2.98 7.69; Al 0.00 -4.01 -7.85; Ru -4.47 6.29 4.37; Ru -1.49 5.07 7.20; Ru 1.49 5.07 7.20; Al -2.98 -3.70 7.62; Al 2.98 -3.70 7.62; Al 0.00 -6.37 6.35; Al 0.00 -0.96 9.11; Al 0.00 6.58 -6.46; Al 0.00 -1.36 -9.17; Al -2.98 -4.01 -7.85; Al 2.98 -4.01 -7.85; Al -2.98 -6.37 6.35; Al 2.98 -6.37 6.35; Ru -4.47 0.96 8.38; Ru -4.47 0.58 -8.44; Al -2.98 -0.96 9.11; Al 2.98 -0.96 9.11; Ru -4.47 4.61 -7.20; Al -2.98 6.58 -6.46; Al 2.98 6.58 -6.46; Al -2.98 -1.36 -9.17; Al 2.98 -1.36 -9.17; Ru -4.47 5.07 7.20; Ru -1.49 -3.06 9.60; Ru 1.49 -3.06 9.60; Ru -1.49 -5.66 8.46; Ru 1.49 -5.66 8.45; Al 0.00 1.24 -10.28; Al 0.00 1.57 10.24; Ru -1.49 3.62 9.70; Ru 1.49 3.62 9.70; Ru -1.49 -6.05 -8.44; Ru 1.49 -6.05 -8.44; Ru -1.49 3.29 -9.86; Ru 1.49 3.29 -9.86; Ru -1.49 -3.33 -9.92; Ru 1.49 -3.33 -9.92; Al 0.00 5.34 -9.19; Al -2.98 1.24 -10.28; Al 2.98 1.24 -10.28; Al -2.98 1.57 10.24; Al 2.98 1.57 10.24; Al 0.00 5.75 9.34; Ru -4.47 -3.06 9.60; Al -2.98 5.34 -9.19; Al 2.98 5.34 -9.19; Ru -4.47 -5.66 8.45; Ru -4.47 3.62 9.70; Ru -4.47 -6.05 -8.44; Ru -4.47 3.29 -9.85; Al -2.98 5.75 9.34; Al 2.98 5.75 9.34; Ru -4.47 -3.33 -9.92; Ru -1.49 -0.35 11.40; Ru 1.49 -0.35 11.40; Ru 0.00 -5.03 10.44; Al 0.00 -5.41 -10.28; Al 0.00 -2.42 11.45; Ru -2.98 -5.03 10.44; Ru 2.98 -5.03 10.44; Al -2.98 -5.41 -10.28; Al 2.98 -5.41 -10.28; Al -2.98 -2.42 11.45; Al 2.98 -2.42 11.45; Ru -4.47 -0.35 11.40; Al 0.00 4.14 11.53; Al -2.98 4.14 11.53; Al 2.98 4.14 11.53; Ru -1.49 6.13 -11.38; Ru 1.49 6.13 -11.38; Ru -4.47 6.13 -11.38"}, "run_times": ["relaxations with the learned potential PET-MAD, which propose the guest's sites, 3 runs (128 to 204 atoms): 49 to 327 s each on 16 vCPUs (AMD EPYC, Intel Xeon).", "r²SCAN relaxation, 11 runs (128 to 204 atoms): 85 to 450 s each on 8 vCPUs (AMD EPYC, Intel Xeon).", "r²SCAN single point, with a search for lower electronic states, in the DFT code, 9 runs (128 to 204 atoms): 162 to 1,052 s each on 16 vCPUs (AMD EPYC, Intel Xeon).", "r²SCAN single point, with a search for lower electronic states, in the DFT code, 3 runs (128 to 204 atoms): 35 to 294 s each on one H200.", "PBEsol stresses of the perfect crystal, for its lattice, in the DFT code (2 atoms): 5 s on 16 vCPUs (AMD EPYC).", "PBEsol single point, with a search for lower electronic states, in the DFT code, 3 runs (128 to 204 atoms): 83 to 368 s each on 16 vCPUs (AMD EPYC).", "PBEsol single point, with a search for lower electronic states, in the DFT code, 3 runs (128 to 204 atoms): 17 to 41 s each on one H200.", "RPBE stresses of the perfect crystal, for its lattice, in the DFT code (2 atoms): 5 s on 16 vCPUs (AMD EPYC).", "RPBE single point, with a search for lower electronic states, in the DFT code, 3 runs (128 to 204 atoms): 125 to 416 s each on 16 vCPUs (AMD EPYC, Intel Xeon).", "RPBE single point, with a search for lower electronic states, in the DFT code, 2 runs (128 to 204 atoms): 21 to 35 s each on one H100.", "r²SCAN relaxation, 4 runs (204 atoms): 1,104 to 2,428 s each on 16 vCPUs (AMD EPYC, Intel Xeon).", "r²SCAN relaxation, 2 runs (204 atoms): 36 to 74 s each on one H100.", "r²SCAN single point, with a search for lower electronic states, in the DFT code (204 atoms): 247 s on one H100.", "PBEsol single point, with a search for lower electronic states, in the DFT code (204 atoms): 30 s on one H100.", "RPBE single point, with a search for lower electronic states, in the DFT code, 2 runs (204 atoms): 40 to 46 s each on one H200."]}